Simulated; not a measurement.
{"formula": "Ca4Al6O12Te", "space_group": "I-43m", "property": "vacancy", "of": {"defect": "O vacancy", "charge": 0}, "method": {"name": "r²SCAN supercell, relaxed in a fixed cell", "program": "dft", "known_error": "In 25 pure metals the vacancy's energy was 0.3 eV from the measured one on average and up to 1.1 eV off, and O's in twelve oxides 0.8 eV and up to 1.9; no alloy or metallic compound was checked, and of magnetic compounds only two oxides, whose O vacancies were 0.3 and 0.9 eV too high."}, "notes": ["It is in a supercell of 92 atoms that repeats every 13.0 Å.", "In the compound the chemical potential of O is at most its element's, and wherever it is lower, the vacancy costs less by as much.", "Only the neutral defect was calculated, though in a crystal with a gap a charged one may cost less.", "The values leave out spin–orbit coupling.", "The remaining notes are on the crystal's structure and ground state.", "The gap in r²SCAN is typically 20 to 30% too narrow, by our tests.", "With spin–orbit coupling a gap in r²SCAN is usually too narrow, so it needn't be nearer the real one than the gap without."], "caution": "Some of these results are doubtful; see the notes after them.", "structure": {"cell": {"a": 9.161}, "sites": [["Ca", "8c", 0.1968, 0.1968, 0.1968], ["Al", "12d", 0.25, 0.5, 0], ["O", "24g", 0.1504, 0.1504, 0.4371], ["Te", "2a", 0, 0, 0]], "relaxed_in": "r²SCAN", "starting_structure": "a calculated one from the Materials Project"}, "values": {"formation_energy_with_its_atom_put_in_its_element_eV": 6.4, "the_same_with_no_atom_moved_eV": 6.92, "element_as": "O₂ molecules", "change_of_net_moment_muB": 0.0}, "ground_state": {"method": "r²SCAN", "program": "dft", "energy_above_hull_meV_per_atom": 0, "magnetic_order": "none"}, "notes_on_the_results": {"notes": ["Relaxing moves the nearest atoms: 2 Al by 0.21 Å inwards. The distances that shorten by 0.4 Å or more, to under 3.6 Å, are 3 Ca–O from 3.09 to 2.67 Å and 1 Al–Al from 3.24 to 2.71 Å.", "The crystal's gap in r²SCAN is 3.67 eV, and the vacancy leaves 2.0 electrons in it, about 0.7 eV above the valence band. Further filled levels lie up to about 0.1 eV above the valence band.", "A learned potential (PET-OMat) finds the crystal itself ready to distort, which may be its own error, so DFT started from the undistorted crystal. Other minima weren't looked for, and one may be lower."]}, "run_times": {"this_property": ["The learned potential PET-OMat, relaxations of a supercell with a vacancy (91 atoms, 1 defect position): 1.7 min on 16 vCPUs (AMD EPYC).", "r²SCAN relaxation in a fixed cell, 2 runs (4 k-points): 22 s (92 atoms, 5 steps) and 25 s (91 atoms, 7 steps) on 16 vCPUs (AMD EPYC).", "r²SCAN single point, 4 runs (91 atoms): from 13 s (4 k-points) to 41 s (16 k-points) on 16 vCPUs (AMD EPYC), summing to 1.7 min.", "r²SCAN single point, 2 runs (23 atoms): 10 s (16 k-points) and 13 s (4×4×4 k-mesh) on 4 vCPUs (AMD EPYC).", "Together these used 69 vCPU-minutes.", "Its runs, timed or not, include those on the perfect crystal, but not any shared ones behind its element's energy."]}}